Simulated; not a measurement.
{"title": "H* + H* → H₂(g), at two bonded surface atoms (Ga–H and N–H) on GaAs(110)", "sort": "recombinative desorption", "process": "epitaxy on GaAs from the vapour, or its doping, pretreatment or contamination", "equation": "H* + H* → H₂(g)", "surface": "GaAs(110): unreconstructed, and the face of cleavage rather than the usual one of growth. It is clean but for the reacting site. The site is two bonded surface atoms (Ga and N), which each bear H. In the equation, * marks a group on the surface.", "series": [{"series": "recombinative desorption, as the site's atoms change (reaction: H* + H* → H₂(g); crystal: GaAs; face: (110); cover of the other sites: none; site: two bonded surface atoms)", "what_changes": "the site's atoms", "here": "at two bonded surface atoms (Ga–H and N–H)"}, {"series": "recombinative desorption, as the reaction changes (crystal: GaAs; face: (110); cover of the other sites: none; site: two bonded surface atoms; site's atoms: Ga and N)", "what_changes": "the reaction", "here": "H* + H* → H₂(g), at two bonded surface atoms (Ga–H and N–H)"}], "method": {"slab": "The slab has 5 atomic layers, and was built at the bulk's r²SCAN+rVV10 lattice constants. Its lowest layer is held, as is the underside's ending of H. The top's reconstruction and cover were chosen, and weren't tested against others. For this record DFT relaxed all but the 24 held atoms of the slab's 74 (Ga₃₀As₂₉NH₁₄), in a periodic cell of 11.98 by 11.30 Å at 90° (1.35 nm²) that is 25 Å high.", "dft": "Plane-wave PAW DFT in our DFT code, with a cutoff of 510 eV (around which the plane waves fade out), a 2×2 mesh of k-points shifted from Γ by 0.5 and 0.5 of a step, Gaussian smearing of 0.02 eV and a dipole correction. Each gas is one molecule in a box, at the same cutoff. Structures were converged on r²SCAN+rVV10's own forces, to 0.03 eV/Å unless a doubt says otherwise, by our optimiser, in which a learned potential only chooses the next point. Each energy is then a single point with a search for lower electronic states, magnetic ones included. The values in HSE06-D3(BJ), rev-vdW-DF2, RPBE and ωB97M-V are such single points on r²SCAN+rVV10's structures, and not those methods' own minima or saddles. RPBE has no dispersion term, so can put a state that dispersion binds, as it does a large adsorbed molecule, far too high.", "search": "Paths were searched with the potential PET-MAD (PET-MAD-S 1.6, learned from r²SCAN without spin), with D3(BJ) added. From 1 choice of reacting atoms it relaxed 97 poses with the bonds half made, tried to climb from 3 of them to saddles, and drove the bonds from 10 other starts, and found 13 paths, repeats included. One of the lowest paths was then tried in DFT. Each saddle has a negative curvature in DFT, and was followed down on both sides. A lower path, or another reaction altogether, may exist.", "zero_point_terms": "They are harmonic, from the vibrations of 8 atoms at and around the reacting bonds, with all the others held. Each is for r²SCAN+rVV10's own states, and needn't suit a method whose value is between others.", "warnings": "The optimiser's points go through the program's interface for dynamics, which can warn of a trajectory's energy whenever the search jumps to an unrelated structure. A real change of electronic state at a given structure shows against its single point, and is then listed as a doubt."}, "known_errors": ["This sort of step missed our check against measurements. Against 6 measured barriers to the desorption of H₂ from Si, Ge and diamond, and of HCl and HBr from Ge, with zero-point terms added and the lowest of our mechanisms for each, r²SCAN+rVV10 was off by 0.33 eV on average (15% of their mean size), and too high in 4. On the same structures the error was 0.34 eV (15%) in HSE06-D3(BJ), 0.43 eV (19%) in rev-vdW-DF2, 0.49 eV (21%) in RPBE. Of 8 differences over 0.3 eV between those cases, r²SCAN+rVV10 had the right sign in 8, and was off by 0.63 eV (39%) on average. Most of the references rest on desorption peaks with an assumed prefactor, and are uncertain by about 15%. The largest misses, on diamond, are each for one mechanism. ", "In 94 random steps of this kind, a second search with two to four times the tries found a path more than 0.1 eV lower, or one with no barrier, in 6, where barriers averaged 1.0 eV. Six slower ones hadn't ended, and neither search can find a mechanism that wasn't among its routes.", "On our structures, mostly of non-metals, VASP's single points repeated 133 of r²SCAN+rVV10's barriers to 0.008 eV on average (1% of their mean size), and 159 reaction energies to 0.012 eV (1%). A finer k-mesh moved such values by under 0.01 eV on average (under 1%), and by 0.17 eV at most.", "Energies are electronic ones, extrapolated to no smearing, with no zero-point, thermal or entropy terms and no spin–orbit coupling. They hold for this slab and coverage, and the slab's size wasn't varied for this case."], "reacting_bonds": {"site_and_mechanism": "the two groups join and leave", "bonds_to_form": ["H73–H74"], "bonds_to_break": ["Ga5–H73", "N2–H74"]}, "outcome": "One saddle was found on the path.", "values": [{"quantity": "barrier", "definition": "The energy of the saddle less that of the surface before the step.", "eV": {"r²SCAN+rVV10": 1.96, "HSE06-D3(BJ)": 2.03, "rev-vdW-DF2": 1.89, "RPBE": 1.93, "ωB97M-V": 2.21}, "agreement": "The slab's 4 methods with dispersion span 0.32 eV, or 16% of r²SCAN+rVV10's value.", "zero_point_term_to_add_eV": {"r²SCAN+rVV10": -0.15}}, {"quantity": "reverse barrier", "definition": "The energy of the saddle less that of the path's end.", "eV": {"r²SCAN+rVV10": 0.87, "HSE06-D3(BJ)": 0.88, "rev-vdW-DF2": 0.93, "RPBE": 0.99, "ωB97M-V": 1.03}, "agreement": "The slab's 4 methods with dispersion span 0.16 eV, or 18% of r²SCAN+rVV10's value.", "zero_point_term_to_add_eV": {"r²SCAN+rVV10": 0.01}}, {"quantity": "reaction energy", "definition": "The energy of the products apart less that of the surface before the step. It's negative where the step releases energy. The surface after is the lowest of 2 relaxed forms.", "eV": {"r²SCAN+rVV10": 1.18, "HSE06-D3(BJ)": 1.27, "rev-vdW-DF2": 1.02, "RPBE": 0.89, "ωB97M-V": 1.29}, "agreement": "The slab's 4 methods with dispersion agree on the sign, and span 0.27 eV, or 23% of r²SCAN+rVV10's value. RPBE, without dispersion, has the same sign as r²SCAN+rVV10.", "zero_point_term_to_add_eV": {"r²SCAN+rVV10": -0.23}}, {"quantity": "reaction energy before anything leaves", "definition": "The energy of the path's end less that of the surface before the step.", "eV": {"r²SCAN+rVV10": 1.1, "HSE06-D3(BJ)": 1.15, "rev-vdW-DF2": 0.96, "RPBE": 0.95, "ωB97M-V": 1.18}, "agreement": "The slab's 4 methods with dispersion agree on the sign, and span 0.22 eV, or 20% of r²SCAN+rVV10's value. RPBE, without dispersion, has the same sign as r²SCAN+rVV10.", "zero_point_term_to_add_eV": {"r²SCAN+rVV10": -0.16}}, {"quantity": "desorption energy of what leaves", "definition": "The energy of the products apart less that of the path's end. It includes the surface's relaxation afterwards, and no barrier to it was searched for.", "eV": {"r²SCAN+rVV10": 0.09, "HSE06-D3(BJ)": 0.12, "rev-vdW-DF2": 0.06, "RPBE": -0.06, "ωB97M-V": 0.12}, "agreement": "The slab's 4 methods with dispersion agree on the sign, and span 0.06 eV. RPBE, without dispersion, has the opposite sign to r²SCAN+rVV10.", "zero_point_term_to_add_eV": {"r²SCAN+rVV10": -0.07}}], "rate_constants": {"about": "log₁₀ of rates in s⁻¹ over one saddle at one site, by harmonic transition-state theory. Each takes its method's energies, and r²SCAN+rVV10's quantum vibrations of the atoms that the zero-point terms cover, with those under 50 cm⁻¹ raised to that. The spread is that of the methods with dispersion. It isn't the whole error, since tunnelling, other paths, anharmonic motion and the other atoms' entropy are left out. None is given where a barrier is too low for the theory, or from a molecule that the method binds by under 3kT. They haven't been checked against measurements, and aren't rates of growth or etching.", "tables": [{"of": "From the surface before the step over the saddle.", "rates": [{"celsius": 400, "log10_per_second": {"r²SCAN+rVV10": -0.6, "HSE06-D3(BJ)": -1.1, "rev-vdW-DF2": 0.0, "RPBE": -0.4, "ωB97M-V": -2.4}, "spread_in_decades": 2.4}, {"celsius": 550, "log10_per_second": {"r²SCAN+rVV10": 2.0, "HSE06-D3(BJ)": 1.5, "rev-vdW-DF2": 2.4, "RPBE": 2.1, "ωB97M-V": 0.4}, "spread_in_decades": 2.0}, {"celsius": 700, "log10_per_second": {"r²SCAN+rVV10": 3.7, "HSE06-D3(BJ)": 3.4, "rev-vdW-DF2": 4.1, "RPBE": 3.9, "ωB97M-V": 2.4}, "spread_in_decades": 1.7}]}]}, "states": {"about": "All of these are r²SCAN+rVV10's, unless a key names another method. An atom's number is its place in the cell, and a bonded neighbour is any atom within about 1.3 times the sum of the covalent radii, which at a saddle can be a mere contact. Energies count from the surface before the step, with any arriving gas far away. An imaginary wavenumber is from DFT's curvature along a direction that the optimiser's model gave, so its size is a lower limit. Stiff vibrations are the harmonic ones above 1300 cm⁻¹, of the atoms around the reacting bonds alone. A slab's gap and edges are those of the whole thin slab at its k-points, surface states and underside included, so they aren't the material's own. Those points omit Γ, so they can overstate even the slab's gap, and serve only to compare states. Where a molecule has no bound empty level, its LUMO is a state of its box. The dipole is the whole cell's, and is positive where its positive end is on top.", "in_order": [{"state": "the surface before the step", "is": "a minimum", "energy_eV": 0.0, "lengths_Å": {"H73–H74": 2.89, "Ga5–H73": 1.56, "N2–H74": 1.03}, "stiff_vibrations_per_cm": [1922, 3389], "bonded_neighbours_Å": {"N2": "H74 1.03, Ga4 1.99, Ga14 2.00, Ga5 2.16", "Ga5": "H73 1.56, N2 2.16, As17 2.46, As3 2.56", "H73": "Ga5 1.56", "H74": "N2 1.03"}, "bader_charges_e": {"N2": -1.4, "Ga5": 1.02, "H73": -0.37, "H74": 0.36}, "gap_eV": {"r²SCAN+rVV10": 1.77, "HSE06-D3(BJ)": 2.16}, "band_edges_from_the_vacuum_eV": {"r²SCAN+rVV10": {"highest_filled": -5.39, "lowest_empty": -3.63}, "HSE06-D3(BJ)": {"highest_filled": -5.57, "lowest_empty": -3.41}}, "dipole_e_Å": -0.08}, {"state": "the path's start", "is": "a minimum", "energy_eV": 0.0, "lengths_Å": {"H73–H74": 2.88, "Ga5–H73": 1.56, "N2–H74": 1.03}}, {"state": "the saddle", "is": "a saddle", "energy_eV": 1.96, "lengths_Å": {"H73–H74": 0.96, "Ga5–H73": 1.84, "N2–H74": 1.45}, "angles_deg": {"Ga5–H73–H74": 76, "N2–H74–H73": 148}, "imaginary_wavenumber_per_cm": 1292, "stiff_vibrations_per_cm": [1551, 1845], "bonded_neighbours_Å": {"N2": "Ga4 1.91, Ga14 1.93, Ga5 2.07", "Ga5": "H73 1.84, H74 1.87, N2 2.07, As17 2.43, As3 2.50", "H73": "H74 0.96, Ga5 1.84", "H74": "H73 0.96, Ga5 1.87"}, "bader_charges_e": {"N2": -1.5, "Ga5": 1.02, "H73": -0.33, "H74": 0.29}, "gap_eV": {"r²SCAN+rVV10": 1.77, "HSE06-D3(BJ)": 2.16}, "dipole_e_Å": -0.05}, {"state": "the path's end", "is": "a minimum", "energy_eV": 1.1, "lengths_Å": {"H73–H74": 0.75, "Ga5–H73": 2.76, "N2–H74": 3.27}, "stiff_vibrations_per_cm": [4318], "bonded_neighbours_Å": {"N2": "Ga4 1.89, Ga5 1.90, Ga14 1.93", "Ga5": "N2 1.90, As17 2.44, As3 2.51", "H73": "H74 0.75", "H74": "H73 0.75"}, "bader_charges_e": {"N2": -1.53, "Ga5": 1.02, "H73": 0.01, "H74": -0.02}, "gap_eV": {"r²SCAN+rVV10": 1.72, "HSE06-D3(BJ)": 2.12}, "dipole_e_Å": 0.0}, {"state": "the surface after the step", "is": "a minimum", "bonded_neighbours_Å": {"N2": "Ga5 1.89, Ga4 1.89, Ga14 1.93", "Ga5": "N2 1.89, As17 2.43, As3 2.51"}, "bader_charges_e": {"N2": -1.53, "Ga5": 1.0}, "gap_eV": {"r²SCAN+rVV10": 1.72, "HSE06-D3(BJ)": 2.12}, "band_edges_from_the_vacuum_eV": {"r²SCAN+rVV10": {"highest_filled": -5.34, "lowest_empty": -3.61}, "HSE06-D3(BJ)": {"highest_filled": -5.51, "lowest_empty": -3.39}}, "dipole_e_Å": -0.04}, {"state": "the leaving gas", "is": "a molecule of H₂", "lengths_Å": {"H73–H74": 0.74}, "stiff_vibrations_per_cm": [4429], "bonded_neighbours_Å": {"H73": "H74 0.74", "H74": "H73 0.74"}, "bader_charges_e": {"H73": 0.0, "H74": 0.0}, "homo_lumo_gap_eV": {"r²SCAN+rVV10": 10.91, "HSE06-D3(BJ)": 11.49}}]}, "structures": {"about": "Positions in Å of the reacting groups and the atoms that hold them, with the vacuum along +z. The slab is periodic in its plane, so two bonded atoms may be printed a cell apart. The minima and saddles are r²SCAN+rVV10's.", "the path's start": "N2 3.91 1.36 14.72; As3 7.85 1.14 15.47; Ga4 2.12 2.23 14.66; Ga5 5.70 2.49 15.14; Ga14 4.01 0.02 13.24; As17 5.96 4.08 13.29; H73 5.26 3.13 16.49; H74 3.86 0.79 15.57", "the saddle": "N2 3.94 1.41 14.70; As3 7.91 1.12 15.44; Ga4 2.20 2.21 14.63; Ga5 5.80 2.32 14.84; Ga14 3.98 0.01 13.37; As17 5.96 4.16 13.27; H73 5.05 2.30 16.52; H74 4.45 1.77 16.01", "the path's end": "N2 3.99 1.40 14.68; As3 7.85 1.13 15.46; Ga4 2.27 2.19 14.70; Ga5 5.71 2.20 14.71; Ga14 3.99 0.02 13.34; As17 5.95 4.15 13.27; H73 5.17 3.97 16.76; H74 5.11 3.30 17.09"}, "run_times": ["relaxations with the learned potential PET-MAD and D3(BJ) (74 atoms): 26 s on 8 vCPUs (AMD EPYC).", "search for the step's paths with the learned potential PET-MAD and D3(BJ) (74 atoms): 291 s on 16 vCPUs (Intel Xeon).", "r²SCAN+rVV10 relaxation in our DFT code, with the learned potential PET-MAD choosing the steps, 3 runs (72 to 74 atoms): 64 to 115 s each on 16 vCPUs (AMD EPYC).", "r²SCAN+rVV10 single point in our DFT code, with a search for lower electronic states, 7 runs (72 to 74 atoms): 113 to 549 s each on 16 vCPUs (AMD EPYC, AMD EPYC 9755, Intel Xeon).", "r²SCAN+rVV10 search for saddles and their ends in our DFT code, with the learned potential PET-MAD choosing the steps (74 atoms): 469 s on 16 vCPUs (AMD EPYC).", "r²SCAN+rVV10 relaxation of a molecule in our DFT code, with the learned potential PET-MAD choosing the steps (2 atoms): 21 s on 8 vCPUs (AMD EPYC).", "r²SCAN+rVV10 single point of a molecule in our DFT code, with a search for lower electronic states (2 atoms): 34 s on 8 vCPUs (AMD EPYC 9755).", "rev-vdW-DF2 single point of a molecule in our DFT code, with a search for lower electronic states (2 atoms): 22 s on 8 vCPUs (AMD EPYC 9755).", "RPBE single point of a molecule in our DFT code, with a search for lower electronic states (2 atoms): 13 s on 8 vCPUs (AMD EPYC 9755).", "HSE06-D3(BJ) single point of a molecule in our DFT code, with a search for lower electronic states (2 atoms): 10 s on 8 vCPUs (AMD EPYC 9755).", "ωB97M-V single point of a molecule in our DFT code, with a search for lower electronic states (2 atoms): 41 s on 8 vCPUs (AMD EPYC).", "rev-vdW-DF2 single point in our DFT code, with a search for lower electronic states (74 atoms): 114 s on 16 vCPUs (Intel Xeon 6975P-C).", "RPBE single point in our DFT code, with a search for lower electronic states (74 atoms): 141 s on 16 vCPUs (Intel Xeon).", "HSE06-D3(BJ) single point in our DFT code, with a search for lower electronic states (74 atoms): 737 s on 16 vCPUs (AMD EPYC).", "ωB97M-V single point in our DFT code, with a search for lower electronic states (74 atoms): 4,206 s on 16 vCPUs (Intel Xeon).", "rev-vdW-DF2 single points on 3 structures in our DFT code, with a search for lower electronic states (74 atoms): 580 s on 16 vCPUs (Intel Xeon).", "RPBE single points on 3 structures in our DFT code, with a search for lower electronic states (74 atoms): 361 s on 16 vCPUs (Intel Xeon).", "HSE06-D3(BJ) single points on 3 structures in our DFT code, with a search for lower electronic states (74 atoms): 2,373 s on 16 vCPUs (Intel Xeon).", "ωB97M-V single points on 3 structures in our DFT code, with a search for lower electronic states (74 atoms): 7,283 s on 16 vCPUs (AMD EPYC).", "r²SCAN+rVV10 force constants by finite differences in our DFT code, 4 runs (72 to 74 atoms): 571 to 1,728 s each on 16 vCPUs (AMD EPYC, AMD EPYC 9755, Intel Xeon).", "r²SCAN+rVV10 force constants by finite differences in our DFT code (2 atoms): 34 s on 8 vCPUs (AMD EPYC)."]}